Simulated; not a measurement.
{"formula": "Ca2LaBiN", "space_group": "P4/mmm", "property": "Bader charges", "method": {"name": "r²SCAN+rVV10, with Bader's analysis of the density", "program": "our DFT code", "known_error": "In our tests on over 100 crystals, our DFT code's and VASP's mean charges of an element differed by 0.01 e in the median, and by about 0.3 e at most, in perchlorates, where our DFT code's match a calculation with all the electrons."}, "notes": ["A Bader charge is not an oxidation state: in a salt it's usually smaller, and in an alloy it also counts how the atoms share the space.", "Our own script averages the atoms' charges, and gives any maximum of the density on a bond between two like atoms of a non-metal or metalloid to those atoms.", "Electrons between the atoms, as in an electride, count as an atom's unless the density has a maximum there.", "The values leave out spin–orbit coupling."], "values": {"mean_charges_e": {"Ca": 1.33, "La": 1.36, "Bi": -2.05, "N": -1.97}, "mean_basin_volumes_Å3": {"Ca": 14.7, "La": 24.2, "Bi": 50.1, "N": 18.3}}, "structure": {"cell": {"a": 4.929, "c": 5.022}, "sites": [["Ca", "2e", 0, 0.5, 0.5], ["La", "1a", 0, 0, 0], ["Bi", "1c", 0.5, 0.5, 0], ["N", "1b", 0, 0, 0.5]], "relaxed_in": "r²SCAN+rVV10", "starting_structure": "a calculated one from the Alexandria database"}, "ground_state": {"method": "r²SCAN+rVV10", "program": "our DFT code", "energy_above_hull_meV_per_atom": 59, "magnetic_order": "none"}, "run_times": {"this_property": ["Our DFT code, r²SCAN+rVV10 single point with Bader charges (5 atoms, 686 k-points): 15 s on 4 vCPUs (AMD EPYC)."]}}